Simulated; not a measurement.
{"formula": "Nb2CS2", "space_group": "P-3m1", "property": "Seebeck coefficient against doping and temperature", "of": {"carriers": "electrons"}, "method": {"name": "Boltzmann equation at a constant relaxation time, on r²SCAN's bands with spin–orbit coupling and without rVV10", "program": "The DFT code and BoltzTraP2 26.3.1", "known_error": "In our tests on six undoped semimetals at 300 K, it had the wrong sign in four, and missed the measured coefficients by 9 to 177 μV/K. In later tests with the DFT code on ScAs and WSi₂, whose bands overlap by over 1 eV, it had the right signs, and missed their small coefficients by up to 7 μV/K. Our only test on a doped crystal whose bands overlap by over 0.1 eV in r²SCAN was Cu₃SbSe₄, which is really a semiconductor, and there it missed measured coefficients by up to 340 μV/K."}, "notes": ["Each mass is that of one parabolic band with as many electrons and the same conductivity or Seebeck coefficient. Those are of the electrons alone, and count the undoped crystal's own among them.", "The values without an axis are for grains of all orientations side by side.", "While one sign of carrier conducts, the coefficient depends on how the relaxation time changes with energy, and not on its length. The second set of values has scattering in proportion to the density of states, which in doped crystals missed measurements by more, nearly always falling short, and sometimes had the wrong sign. Among undoped semimetals it had the measured sign in CoSi, NbP, NbAs, TaAs and ScAs, but on r²SCAN's bands not in Fe₂VAl.", "Doping only moves the Fermi level in the static crystal's bands, which is crude at 10²¹ per cm³. Phonon drag and polarons are left out, and whether the crystal can be so doped or so heated isn't calculated."], "caution": "Some of these results are doubtful; see the notes after them.", "values": {"seebeck_coefficient_microvolt_per_K": null}, "structure": {"cell": {"a": 3.279, "c": 8.64}, "sites": [["Nb", "2d", "1/3", "2/3", 0.1379], ["C", "1a", 0, 0, 0], ["S", "2d", "1/3", "2/3", 0.6746]], "relaxed_in": "r²SCAN+rVV10", "starting_structure": "a measured one from the Crystallography Open Database"}, "ground_state": {"method": "r²SCAN+rVV10", "program": "dft", "energy_above_hull_meV_per_atom": 36, "magnetic_order": "none"}, "notes_on_the_results": {"notes": ["The interpolation puts a band edge 47 meV beyond every calculated level, which is more than our check allows. So the figures are only a guide, and aren't counted as this crystal's values.", "The undoped crystal's own electrons and holes change the coefficient by 10 μV/K or more up to 10²¹ per cm³ at 300 K, up to 10²¹ at 600 K and up to 10²¹ at 900 K, and the second set's often at heavier doping and lower temperature too. Those values hang on the overlap, and on giving electrons and holes the same relaxation time. r²SCAN can close a real gap.", "The bands have an overlap of 1.20 eV, against an overlap of 1.26 eV without spin–orbit coupling. A narrow gap or an overlap can change much with the method, and these results with it.", "Within 0.3 eV of their bottom, the conduction bands have minima at a point near k = (0.14, 0.14, 0.5) (6 valleys), at A (one valley, 0.14 eV higher), at Γ (one valley, 0.17 eV higher) and at Γ (one valley, 0.23 eV higher). Here k is in the reciprocal axes of the conventional cell. Valleys with a barrier of under 15 meV between them count as one.", "BoltzTraP2 interpolated the bands from 585 k-points that symmetry leaves distinct, and misses further points in and around the overlap by about 9 meV.", "If the real crystal has a gap, even HSE06 may leave it too narrow or closed, since the structure was relaxed without one, which can move the bonds that set it.", "The undoped values hang on the overlap, and the coefficient above all on the assumption that electrons and holes have the same relaxation time. At 300, 600 and 900 K the two sets disagree even in its sign, so the bands alone don't settle it.", "The highest power factor is sought among the dopings of 10¹⁷ to 10²¹ per cm³ that give the coefficient the carriers' own sign, and leave the Fermi level within 0.5 eV of the overlap. At 300, 600 and 900 K it is still rising at one of those limits. At 300, 600 and 900 K its coefficient is under 100 μV/K in size, so the carriers' own conduction of heat would leave a poor thermoelectric."]}, "run_times": {"this_property": ["r²SCAN single point, 2 runs (5 atoms): 4 s (144 k-points) and 9 s (1,125 k-points) on 4 vCPUs (AMD EPYC).", "r²SCAN single point with band energies (5 atoms, 576 k-points, bands at 323 k-points): 9 s on 4 vCPUs (AMD EPYC).", "r²SCAN+SOC single point with band energies, 3 runs (5 atoms, 845 k-points): from 9 s (bands at 68 k-points) to 14 s (bands at 268 k-points) on 16 vCPUs (AMD EPYC), summing to 33 s.", "BoltzTraP2, band interpolation and Boltzmann transport (5 atoms, 8 bands, 585 irreducible k-points): 13 s on 4 vCPUs (Intel Xeon).", "BoltzTraP2, band interpolation and search for valleys (5 atoms, 8 bands, 585 irreducible k-points): 9 s on 4 vCPUs (Intel Xeon).", "Together these used 12 vCPU-minutes."]}}